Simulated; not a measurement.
{"material": "amorphous Y₀.₉La₀.₁O₁.₅ on GaN", "family": "amorphous insulators on GaN and silicon carbide", "design": {"channel": "GaN", "host": "Y", "guest": "La", "share": 0.1, "nitrogen": 0}, "what": "band alignment of amorphous Y₀.₉La₀.₁O₁.₅ on GaN(0001)", "method": "The line-up is the mean of 10 stacks in r²SCAN, and the insulator's edges are the median of 6 vibrating cells in dielectric-dependent PBE0. All were quenched with the learned potential PET-MAD. The channel's edges are HSE06's, with spin–orbit coupling. The code is our DFT code, but for the channel's lattice and spin–orbit shift and the permittivity, which are VASP's. The interfaces are abrupt, with no interlayer. A stack has a gap if r²SCAN gives it over 0.3 eV at its one k-point. The others are averaged in, and the barriers are unsound if they are the majority. The optical permittivity is from r²SCAN in VASP.", "check_against_measurements": {"summary": "Barriers for holes were compared with 18 photoemission values from three groups, mostly of simple oxides on GaN. A change of insulator within one group's values was 0.63 eV off, against 1.03 eV for predicting no change, but among the metal oxides alone it was hardly better than predicting no change. Barriers for electrons failed the same check (1.6 eV off, no better than no change), and oxynitrides, the interface's own dipole and the other properties are unchecked.", "properties": {"barrier for holes": {"bar": "missed, with an error in a change of 0.63 eV, where 0.5 was allowed and predicting no change gives 1.03", "least_change_taken_as_resolved": "0.65 eV"}}, "failed": {"barrier for electrons": "an error in a change of 1.63 eV, against a bar of 0.50 and 1.60 for predicting no change"}}, "known_limit": "Against 12 measured cases on GaN and SiC, ten of this method's conduction edges were within about 0.8 eV, as often high as low. MgO's was about 3 eV too low, and that of an oxide of Al and Ti 1.5 eV too high. So a change in the barrier for electrons between insulators was no better than predicting none.", "caveats": ["By our own rule, a cell is partly crystallised if its cations' strongest Bragg peak is over half a perfect crystal's. Glassy ones have 0.15 to 0.4 of it, and some lie between.", "The hybrid's gaps of these glasses can miss those of real films by about 2 eV either way. Silica's is 9.9 eV against a measured 8.9 (Afanas'ev and Stesmans, 2000), and MgO's barriers on GaN are 2.3 eV for holes and 0.1 for electrons, against a measured 1.2 and 2.8 (Supardan and colleagues, 2019)."], "percent_of_stacks_with_a_gap": 100.0, "channel_gap_ev": 3.154, "values": {"electron_barrier_ev": 1.409, "hole_barrier_ev": 1.0, "insulator_gap_ev": 5.563, "density_g_cm3": 5.035, "optical_permittivity": 3.78}, "standard_errors_of_sampling": {"electron_barrier_ev": 0.16, "hole_barrier_ev": 0.118, "insulator_gap_ev": 0.115, "density_g_cm3": 0.044, "optical_permittivity": 0.028}, "partly_crystallised_but_counted_with_the_rest": {"stacks": "1 of 10", "cells_of_the_glass": "0 of 6"}, "definitions": "The barrier for holes is the channel's valence edge less the insulator's, and that for electrons is the insulator's conduction edge less the channel's. By our own rule, the glass's valence edge passes over one filled level for every 20 anions, which in oxides usually puts it 0.2 to 0.7 eV under the highest, and with nitrogen can put it further. Its conduction edge passes over up to as many empty levels that are spread over fewer than ten atoms.", "run_times": ["r²SCAN and HSE06 on the channel's crystal in our DFT code (4 atoms): 11 s on 16 vCPUs (Intel Xeon).", "melt, quench and vibrations of the glass with PET-MAD, 6 runs (100 atoms): 885 to 1,551 s each on 4 vCPUs (AMD EPYC, Intel Xeon).", "r²SCAN relaxation of the glass in our DFT code, 6 runs (100 atoms): 104 to 495 s each on 16 vCPUs (AMD EPYC, Intel Xeon).", "levels of the glass in our DFT code, once with HSE06 and twice with dielectric-dependent PBE0, 6 runs (100 atoms): 211 to 516 s each on 16 vCPUs (AMD EPYC, Intel Xeon).", "melt and quench of the insulator on the channel with PET-MAD, 10 runs (277 atoms): 616 to 2,309 s each on 16 vCPUs (AMD EPYC, Intel Xeon).", "r²SCAN relaxation of the stack in our DFT code, 10 runs (367 atoms): 325 to 949 s each on 16 vCPUs (AMD EPYC, Intel Xeon)."]}